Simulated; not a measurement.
{"formula": "PbCrO4", "space_group": "P2_1/c", "property": "the gap in a hybrid whose share of exact exchange follows the crystal's screening", "method": {"name": "a dielectric-dependent hybrid, starting from the crystal as relaxed in r²SCAN", "program": "dft", "run_in": "DD-r²SCANH with spin–orbit coupling", "in_general": "DD-r²SCANH is r²SCAN with a share 1/ε∞ of exact exchange at every range. Elements beyond Ni bring spin–orbit coupling, except beside some lanthanides. Zero-point motion, narrowing wide gaps by up to 1 eV, is omitted. Allowing for both, over 39 solids (Riemelmoser et al., 2026, Nat. Commun. 17, 8323) its mean error was 0.1 eV for gaps under 4.5 eV and 0.4 above. HSE06 rivals it only below 2 eV. The DFT code gives the permittivity and the levels, and our own scripts find the band edges among them.", "caveats": ["This hybrid has no fitted number, but its authors chose r²SCAN as its base by agreement with measured band gaps, and this crystal may have been among those compared."]}, "notes": ["The DFT code calculated the crystal as relaxed in r²SCAN, with no atom moved, in the dielectric-dependent hybrid DD-r²SCANH, which here is r²SCAN with 20.6% exact exchange at every range."], "values": {"band_gap_by_DD-r²SCANH_in_eV": 3.35, "excess_of_the_least_direct_gap_over_the_band_gap_by_DD-r²SCANH_in_eV": 0.08, "electronic_permittivity_by_r²SCAN": 4.86}, "structure": {"cell": {"a": 6.805, "b": 7.437, "c": 8.741, "beta": 127.18}, "sites": [["Pb", "4e", 0.1803, 0.1406, 0.2825], ["Cr", "4e", 0.3206, 0.6649, 0.2013], ["O", "4e", 0.1437, 0.6556, 0.6267], ["O", "4e", 0.1936, 0.509, 0.2486], ["O", "4e", 0.3472, 0.5995, 0.0333], ["O", "4e", 0.3983, 0.2113, 0.1125]], "relaxed_in": "r²SCAN", "starting_structure": "a measured one from the Crystallography Open Database"}, "notes_on_the_results": {"notes": ["That share is the inverse of the electronic permittivity, which by perturbation theory in r²SCAN is 4.86, the mean of the principal values 4.42, 4.67 and 5.48.", "Band gap in DD-r²SCANH, with spin–orbit coupling: 3.35 eV, indirect, from a point near k = (0.45, 0, −0.29) to the zone-boundary point k = (0.5, 0, 0). At their nearest, the two edges' k-points lie 0.30 Å⁻¹ apart. The least direct gap is 3.43 eV, at a point near k = (0.48, 0.01, −0.17). Without the coupling the band gap is 3.43 eV. The change that the coupling makes was found on a coarser k-mesh. Here k is in the reciprocal axes of the conventional cell."]}, "run_times": {"this_calculation": ["r²SCAN DFPT permittivity and Born charges with their ground state (24 atoms, 40 k-points, 192-point k-mesh for the field's response in a reduced basis): 2.4 min on one H100 GPU.", "r²SCAN-based global hybrid single point with band energies, 2 runs (24 atoms, bands at 6 k-points): 1.9 min (12 k-points) and 6.2 min (36 k-points) on 16 vCPUs.", "r²SCAN+SOC single point with band energies (24 atoms, 3×3×3 k-mesh, with a search for the band edges over many further k-points): 11 min on 16 vCPUs (AMD EPYC).", "r²SCAN-based global hybrid+SOC single point with band energies (24 atoms, 12 k-points, bands at 3 k-points): 8.2 min on 32 vCPUs (Intel Xeon).", "Together these used 9.4 vCPU-hours and 2.4 min of an H100."]}}